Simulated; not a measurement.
{"formula": "VNi4Pt4", "space_group": "P1", "property": "magnetic ground state among collinear orders", "method": {"name": "r²SCAN", "program": "dft", "known_error": "On metals of V to Ni other than oxides and halides in our tests, it told rightly whether a magnet has a net moment or is an antiferromagnet in 82 of 96, made strong magnets' net moments 14% too large on average, and gave moments to 13 of 22 that have no magnetic order. Its competing phases and elements may have used any of our builds. Put on one zero, their energies agreed within 0.13 meV per atom in nine of ten, but about one magnetic run in fifty ended in another state."}, "notes": ["The moments are spins alone, and a site's is that within a sphere whose radius is about 0.4 of its atom's shortest bond.", "A label such as Ni1 counts that element's sites, in the structure's order.", "The values with spin–orbit coupling rest on a further run, with no atom moved and the spins started along c. All the others leave it out.", "Moments that are too large can reverse the polarisation's sign, as they do in iron.", "In our tests r²SCAN made most magnetic metals' net moments too large, a few by over half. A weak moment can be several times too large, and even a large one may not be real."], "caution": "Some of these results are doubtful; see the notes after them.", "values": {"magnetic_order": "ferrimagnetic", "kind_of_order_is_decided_in_this_method": true, "net_moment_μB_per_formula_unit": 2.47, "magnetisation_T": 0.25, "site_moments_μB": {"V": -0.86, "Ni1": 0.72, "Ni2": 0.7, "Ni3": 0.75, "Ni4": 0.74, "Pt1": 0.19, "Pt2": 0.19, "Pt3": 0.23, "Pt4": 0.19}, "spin_polarisation_at_fermi_level_percent": -46, "with_spin_orbit": {"sizes_of_spin_moments_μB": {"V": 0.75, "Ni": 0.7, "Pt": 0.19}, "net_spin_moment_μB_per_formula_unit": 2.42}, "without_it_on_the_same_k_points": {"sizes_of_spin_moments_μB": {"V": 0.86, "Ni": 0.73, "Pt": 0.2}, "net_spin_moment_μB_per_formula_unit": 2.47}, "list_of_orders": [{"order": "the ground state's order (spins opposed in all of the Ni2–V pairs at 2.59 Å, none of the Ni1–Ni4 pairs at 2.59 Å, none of the Ni3–Ni4 pairs at 2.60 Å, none of the Ni2–Ni4 pairs at 2.60 Å, all of the Ni3–V pairs at 2.60 Å and none of the Ni1–Ni3 pairs at 2.60 Å)", "energy_meV_per_magnetic_atom": 0}, {"order": "spins opposed in none of the Ni1–Ni4 pairs at 2.59 Å, none of the Ni3–Ni4 pairs at 2.60 Å, all of the Ni2–Ni4 pairs at 2.60 Å and none of the Ni1–Ni3 pairs at 2.60 Å (no moment on V)", "energy_meV_per_magnetic_atom": 13.0}, {"order": "spins opposed in all of the Ni2–V pairs at 2.59 Å, none of the Ni1–Ni4 pairs at 2.59 Å, all of the Ni3–Ni4 pairs at 2.60 Å, none of the Ni2–Ni4 pairs at 2.60 Å, none of the Ni3–V pairs at 2.60 Å and none of the Ni1–Ni3 pairs at 2.60 Å (0.2 μB on V)", "energy_meV_per_magnetic_atom": 20}]}, "structure": {"cell": {"a": 4.545, "b": 4.597, "c": 5.945, "alpha": 82.73, "beta": 74.79, "gamma": 79.41}, "sites": [["V", "1a", 0, 0, 0], ["Ni", "1a", 0.1097, 0.2273, 0.555], ["Ni", "1a", 0.2238, 0.4576, 0.1109], ["Ni", "1a", 0.3303, 0.6791, 0.6645], ["Ni", "1a", 0.8846, 0.7706, 0.4475], ["Pt", "1a", 0.421, 0.8955, 0.2321], ["Pt", "1a", 0.538, 0.1178, 0.7755], ["Pt", "1a", 0.6827, 0.3279, 0.3336], ["Pt", "1a", 0.8035, 0.5536, 0.8817]], "relaxed_in": "r²SCAN", "starting_structure": "a calculated one from the Alexandria database"}, "ground_state": {"method": "r²SCAN", "program": "dft", "energy_above_hull_meV_per_atom": 55}, "notes_on_the_results": {"notes": ["By their coarse meshes of k-points, the list's energies can be several meV off.", "The polarisation is averaged over about 0.1 eV, and is negative since it favours the minority spin.", "Spins are opposed in all of the Ni2–V pairs at 2.59 Å and in none of the Ni3–Ni4 pairs at 2.60 Å.", "This is the lowest state found from 40 collinear starts. The list's distances and energies, per V or Ni atom, are from rougher runs with fewer k-points, on the structure relaxed from parallel spins. Some spins of a parallel start turned over by themselves, so there is no relaxed parallel state to compare with. The list leaves out further states, from +20 up."]}}